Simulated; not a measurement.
{"material": "amorphous Si₆₈Al₂₀Y₁₂ oxide", "family": "silicate glasses and oxynitrides", "design": {"base": "Si", "second": "Y", "second_percent": 12, "third": "Al", "third_percent": 20, "fourth": null, "fourth_percent": 0, "nitrogen": 0}, "nominal_atomic_percent": {"Al": 7.04, "O": 64.79, "Si": 23.94, "Y": 4.23}, "method": "One cell of this glass, which learned potentials quenched from the melt and DFT then relaxed. One cell's values scatter about the glass's. Springs kept the hot anions from pairing. So fast a quench leaves more disorder than a real glass has, and the composition may really crystallise or unmix. VASP then calculated the cells in r²SCAN+rVV10 at one k-point, without spin. A cell counts as relaxed if no force is over 0.15 eV/Å. A learned potential proposes how the ions follow a strain or a field, and directions in which it slides are pinned. That can leave one cell's modulus a fifth too high. The moduli are Voigt's averages, an upper bound. Neighbours are counted within 1.32 times the cation's usual distance to its three nearest anions, and their means are over the cations. The mean bond length averages each kind of bond's median. The formation energy is from the elements' crystals and molecules, whose runs had their own cutoff and k-meshes, with no correction. The electrons' responses are plain r²SCAN's. The spectrum is of independent electrons on a finer mesh, with the empty bands raised by HSE06's shift. Tauc's line is fitted where α is 30,000 to 200,000 per cm, and no gap is given where it ends well below the cells' lowest transitions. The index is at 633 nm, from ε∞ in a finite field, with that spectrum's dispersion.", "check_against_measurements": {"summary": "Against measurements on dense films and bulk glasses of oxides and oxynitrides, this method's mean error, and its root-mean-square error in a change, were: density 1% low and 5% (45 cases); Young's modulus 18% low and 21% (29 cases); index 1% high and 3% (34 cases); dielectric constant κ 3% low and 37% (76 cases); Tauc gap 13% low and 23% (31 cases, and 1 with no value). Over amorphous materials of all sorts, they were 1% high and 2% for 50 bond lengths, and 1% high and 13% for 53 coordination numbers. No formation energy or thermal conductivity was compared.", "properties": {"density": {"bar": "met", "least_change_taken_as_resolved": "12%"}, "Young's modulus": {"bar": "missed, with an error in a change of 21% (23% among films), against a bar of 11% and 64% for predicting no change", "least_change_taken_as_resolved": "26%"}, "refractive index": {"bar": "missed, with an error in a change of 4.1% among films, against a bar of 3.5% and 19% for predicting no change", "least_change_taken_as_resolved": "7%"}, "dielectric constant κ": {"bar": "missed, with an error in a change of 37% (45% among films), against a bar of 15% and 90% for predicting no change", "least_change_taken_as_resolved": "57%"}, "Tauc gap": {"bar": "missed, with an error in a change of 23%, against a bar of 9% and 39% for predicting no change", "least_change_taken_as_resolved": "26%"}, "mean bond length": {"bar": "missed, with an error in a change of 2.7% among films, against a bar of 2% and 22% for predicting no change", "least_change_taken_as_resolved": "4%"}, "mean coordination number": {"bar": "missed, with an error in a change of 13% (15% among films), against a bar of 10% and 69% for predicting no change", "least_change_taken_as_resolved": "17%"}}}, "atoms_in_the_cell": {"Al": 6, "O": 63, "Si": 24, "Y": 4}, "density_g_per_cm3": 2.859, "youngs_modulus_gpa": 83.775, "mean_coordination": 4.412, "mean_bond_length_angstrom": 1.785, "formation_energy_ev_per_atom": -3.079, "bulk_modulus_gpa": 62.347, "shear_modulus_gpa": 32.826, "failures": [], "structure_from_the_learned_potential": {"cubic_cell_side_angstrom": 10.875, "positions_angstrom": {"Al": [[9.318, 7.133, 1.927], [9.812, 0.857, 6.905], [5.322, 6.188, 2.998], [10.58, 0.42, 10.177], [7.59, 3.199, 6.131], [4.927, 1.037, 8.064]], "O": [[10.59, 5.039, 5.406], [5.146, 7.718, 2.001], [10.57, 2.07, 10.535], [8.436, 3.772, 4.636], [1.254, 6.731, 3.484], [6.122, 2.53, 5.48], [6.32, 7.61, 6.965], [0.291, 4.461, 0.485], [4.186, 8.772, 10.687], [1.25, 3.002, 6.401], [8.339, 4.2, 7.25], [10.01, 5.256, 9.027], [1.456, 5.36, 7.41], [0.762, 0.809, 7.244], [3.005, 0.572, 2.761], [10.383, 1.392, 5.302], [6.862, 1.699, 10.626], [5.213, 10.72, 9.28], [3.05, 7.316, 5.358], [5.928, 4.61, 2.583], [9.57, 0.043, 8.64], [7.521, 6.137, 8.843], [4.215, 3.521, 0.796], [2.675, 9.771, 7.856], [10.525, 8.205, 4.807], [4.262, 9.707, 4.384], [2.281, 4.847, 4.975], [1.372, 2.281, 3.98], [10.531, 8.436, 2.258], [8.088, 0.361, 1.871], [1.365, 0.013, 9.68], [4.348, 6.12, 0.235], [6.023, 1.977, 2.139], [1.666, 2.469, 1.436], [5.536, 0.131, 6.64], [1.238, 6.367, 9.832], [5.721, 4.232, 9.867], [8.15, 8.58, 1.983], [3.166, 7.184, 8.388], [6.127, 2.308, 8.239], [0.118, 8.631, 8.576], [3.153, 4.62, 9.354], [7.866, 8.713, 4.994], [3.234, 1.425, 8.136], [9.499, 10.301, 3.609], [3.659, 5.93, 3.115], [2.299, 0.42, 5.336], [6.47, 8.442, 9.66], [8.233, 6.193, 5.64], [1.708, 9.401, 3.651], [6.94, 0.273, 4.323], [10.058, 10.258, 0.61], [8.121, 3.637, 9.69], [9.748, 6.653, 0.345], [2.36, 7.814, 1.044], [6.062, 7.135, 4.339], [9.663, 9.964, 6.415], [8.436, 8.479, 8.021], [8.103, 1.423, 6.413], [9.973, 2.706, 2.146], [3.792, 2.961, 3.178], [5.98, 10.335, 0.886], [9.149, 5.986, 3.218]], "Si": [[2.606, 6.239, 4.253], [8.511, 4.838, 8.689], [2.312, 5.836, 8.667], [1.137, 4.556, 6.049], [7.165, 7.632, 8.463], [6.745, 0.933, 1.127], [3.903, 7.531, 0.914], [9.748, 9.368, 8.038], [6.668, 2.949, 9.603], [5.513, 9.603, 10.316], [9.394, 9.312, 4.926], [2.039, 0.36, 8.201], [6.532, 0.978, 5.701], [1.153, 1.643, 5.496], [4.303, 4.628, 10.499], [2.868, 10.461, 4.04], [5.023, 3.322, 2.206], [7.14, 7.323, 5.522], [9.184, 5.248, 4.651], [9.255, 9.83, 1.936], [2.445, 2.125, 2.804], [0.156, 2.91, 0.948], [0.682, 8.204, 3.509], [10.729, 5.674, 10.418]], "Y": [[6.149, 9.36, 3.215], [1.926, 8.615, 9.802], [3.976, 8.563, 6.677], [8.91, 1.784, 3.623]]}}, "structure_relaxed_by_dft": {"cubic_cell_side_angstrom": 10.851, "positions_angstrom": {"Al": [[9.273, 7.108, 1.918], [9.785, 0.856, 6.893], [5.329, 6.178, 2.988], [10.552, 0.429, 10.156], [7.555, 3.178, 6.126], [4.922, 1.033, 8.042]], "O": [[10.568, 5.029, 5.391], [5.15, 7.694, 1.985], [10.541, 2.086, 10.496], [8.408, 3.757, 4.636], [1.251, 6.693, 3.449], [6.091, 2.512, 5.457], [6.295, 7.595, 6.957], [0.296, 4.473, 0.497], [4.176, 8.74, 10.657], [1.24, 3.001, 6.401], [8.303, 4.167, 7.255], [10.003, 5.236, 9.0], [1.448, 5.374, 7.384], [0.764, 0.814, 7.231], [2.992, 0.572, 2.742], [10.356, 1.389, 5.29], [6.841, 1.696, 10.608], [5.192, 10.695, 9.259], [3.033, 7.305, 5.326], [5.931, 4.598, 2.576], [9.548, 0.049, 8.624], [7.514, 6.13, 8.832], [4.225, 3.493, 0.785], [2.675, 9.765, 7.856], [10.516, 8.17, 4.794], [4.256, 9.684, 4.371], [2.291, 4.823, 4.962], [1.37, 2.279, 3.978], [10.494, 8.41, 2.248], [8.08, 0.353, 1.859], [1.366, 0.036, 9.673], [4.321, 6.098, 0.228], [6.018, 1.967, 2.154], [1.658, 2.47, 1.428], [5.513, 0.112, 6.621], [1.244, 6.366, 9.816], [5.7, 4.226, 9.812], [8.117, 8.555, 1.984], [3.17, 7.177, 8.371], [6.138, 2.291, 8.214], [0.116, 8.605, 8.572], [3.133, 4.599, 9.323], [7.857, 8.693, 5.0], [3.237, 1.449, 8.123], [9.485, 10.274, 3.601], [3.664, 5.918, 3.09], [2.298, 0.416, 5.324], [6.473, 8.432, 9.658], [8.213, 6.173, 5.647], [1.699, 9.379, 3.63], [6.929, 0.257, 4.299], [10.036, 10.235, 0.602], [8.106, 3.647, 9.71], [9.709, 6.648, 0.33], [2.35, 7.817, 1.063], [6.05, 7.122, 4.332], [9.667, 9.94, 6.399], [8.41, 8.471, 7.982], [8.075, 1.4, 6.392], [9.946, 2.708, 2.139], [3.781, 2.965, 3.174], [5.959, 10.311, 0.895], [9.114, 5.971, 3.213]], "Si": [[2.604, 6.214, 4.228], [8.496, 4.827, 8.681], [2.308, 5.833, 8.645], [1.138, 4.552, 6.035], [7.147, 7.622, 8.447], [6.732, 0.929, 1.132], [3.892, 7.506, 0.918], [9.729, 9.347, 8.02], [6.66, 2.946, 9.581], [5.495, 9.581, 10.298], [9.387, 9.282, 4.916], [2.043, 0.383, 8.195], [6.507, 0.958, 5.676], [1.151, 1.638, 5.496], [4.286, 4.608, 10.466], [2.861, 10.435, 4.023], [5.02, 3.313, 2.207], [7.122, 7.307, 5.521], [9.155, 5.23, 4.646], [9.237, 9.8, 1.931], [2.437, 2.126, 2.796], [0.152, 2.918, 0.94], [0.687, 8.17, 3.485], [10.71, 5.676, 10.392]], "Y": [[6.137, 9.333, 3.209], [1.927, 8.613, 9.795], [3.955, 8.556, 6.653], [8.89, 1.775, 3.613]]}}, "run_times": ["melt and quench on the learned potential PET-MAD-S 1.6 (with VASP's single points, to correct its pressure), 6 runs (97 to 102 atoms): 3,140 to 19,658 s each on 4 vCPUs (AMD EPYC, Intel Xeon).", "r²SCAN+rVV10 relaxation in VASP, 6 runs (97 to 102 atoms): 195 to 531 s each on 16 vCPUs (AMD EPYC, Intel Xeon).", "r²SCAN response to a field in VASP, 4 runs (97 to 102 atoms): 949 to 2,365 s each on 16 vCPUs (AMD EPYC, Intel Xeon).", "r²SCAN response to a field in VASP (again, by damped steps, as the Born charges had missed their sum rule) (102 atoms): 1,784 s on 16 vCPUs (AMD EPYC).", "r²SCAN+rVV10 force constants in VASP, 4 runs (97 to 102 atoms): 509 to 728 s each on 16 vCPUs (AMD EPYC, Intel Xeon).", "r²SCAN+rVV10 elastic constants in VASP, 6 runs (97 to 102 atoms): 767 to 1,150 s each on 16 vCPUs (AMD EPYC, Intel Xeon).", "HSE06 levels in VASP, 4 runs (97 to 102 atoms): 139 to 271 s each on 16 vCPUs (AMD EPYC).", "r²SCAN optical spectrum in VASP, 4 runs (97 to 102 atoms): 556 to 902 s each on 16 vCPUs (AMD EPYC)."]}